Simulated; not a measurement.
{"formula": "Hf6FeZn2", "space_group": "P-62m", "property": "altermagnetism and spin splitting", "method": {"name": "r²SCAN", "program": "dft", "known_error": "Its classing of a given order agreed with a second analysis for all 137 antiferromagnets in our tests, so it is as sure as the calculated order and structure."}, "notes": ["The values leave out spin–orbit coupling.", "The remaining notes are on the crystal's structure and ground state.", "r²SCAN puts the magnetic metals Cr, Fe and Co too low in energy beside many of their compounds, so one that has been made can seem unstable, most of all where that element is among its competing phases.", "r²SCAN can give a metal moments that are too large, or that the real one lacks, and can choose the wrong order."], "structure": {"cell": {"a": 7.734, "c": 3.321}, "sites": [["Hf", "3f", 0.3948, 0, 0], ["Hf", "3g", 0.7474, 0, 0.5], ["Fe", "1a", 0, 0, 0], ["Zn", "2d", "1/3", "2/3", 0.5]], "relaxed_in": "r²SCAN", "starting_structure": "a calculated one from the Alexandria database"}, "values": {"is_altermagnet": false, "largest_spin_moment_within_a_sphere_μB": 1.42}, "ground_state": {"method": "r²SCAN", "program": "dft", "energy_above_hull_meV_per_atom": 74, "magnetic_order": "antiferromagnetic"}, "notes_on_the_results": {"notes": ["In the calculated order, spins are parallel out to 6.64 Å, and opposed in 2/3 of the Fe–Fe pairs at 7.73 Å and in 2/3 at 8.42 Å. The real crystal's pattern can be another.", "It isn't an altermagnet, since a translation takes one spin's atoms to the other's, which makes the two spins' bands the same at every k-point. None of the orders that were searched is one."]}}